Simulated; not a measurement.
{"title": "A matched pair for the selective deposition of ZrO₂: ZrCl₄, with no inhibitor, on W(110) and on HfO₂", "precursor": "ZrCl₄ [zirconium tetrachloride]", "series": ["Selective deposition: each precursor, with no inhibitor, on two surfaces. The first is bare W(110), and the second is amorphous HfO₂ with 6.7 OH per nm²"], "method": "Plane-wave PAW DFT, on periodic slabs. Learned potentials quenched any glass and proposed the poses and paths, and r²SCAN+rVV10 refined the lowest, so it gives the structures, bond lengths and charges. The other functionals' energies are single points on those structures, with hybrids only where the slab has a gap. A lower pose or path may exist, and only a few sorts of first reaction were searched.", "known_errors": "Such calculations failed our test of whether they predict a measured selectivity. A kinetic rule, which we fixed beforehand, turned their energies into a call of growth on one surface, on the other, or with no selectivity. It was right for 22 of 50 published cases (44%), where always saying “no selectivity” is right for 25. Of the 25 selective cases it got 6 and had 3 backwards, and it called 9 of the other 25 selective. Where all the functionals agreed it was right for 19 of 38. On 24 further cases it got 11, as does that same guess. This tests the slabs, the energies and that rule together, and says nothing of any one energy's accuracy. The simpler comparisons of rates that are given here weren't tested themselves, and neither they nor the methods' agreement should be read as a forecast of whether or where a film grows. Each surface is one small, ideal patch, which is taken to stay as it is. A rate is that of the most reactive site that was found, however scarce, so a face with few such sites can seem as reactive as one with many. Steps, grain boundaries, dirt, later reactions, the precursor's decomposition in the gas and the growth of nuclei are left out, so a ratio of first steps' rates isn't a film's selectivity. This method's transition states missed our check against measurements: r²SCAN+rVV10 put 18 of 19, mostly of small molecules on silicon and metals, lower against the gas than experiments do, and was off by 0.38 eV on average (76% of their mean size, or 3.7 decades in a rate at 250 °C), and rev-vdW-DF2 by 0.30 eV (59%). A second check judged r²SCAN+rVV10's mean errors by pass marks that we fixed beforehand. Its measurements are mostly of small molecules, and its desorptions mostly of weakly bound ones, near 200 K. The 55 free-energy barriers to desorption from metals were 22% off, mostly too high, which passes, but is no better than guessing one value for all (rev-vdW-DF2 was 30% off, mostly too low, and misses). Without Au and Ag r²SCAN+rVV10's error is 32%, which would miss. The 31 on bare oxides and graphite were 18% off, which passes (rev-vdW-DF2 was 29% off, and misses). The 20 prefactors of desorption were 1.5 decades off, mostly too high, which only just passes, but is no better than guessing one value for all. The 16 free-energy barriers to a first reaction on metals were 26% off, mostly too low, which misses (rev-vdW-DF2 was 26% off, mostly too low, and misses). The 14 free-energy barriers to a layer's decomposition on metals were 51% off, mostly too high, which misses, and is no better than guessing one value for all (rev-vdW-DF2 was 50% off, and misses). The worst was four times too high, in a perfect layer that left its fragments no free site, and 3 more layers gave no value. The 10 chances that a precursor reacts at a collision were 4.2 decades off, too high in 8, which misses, and is no better than guessing one value for all (rev-vdW-DF2 was 4.0 decades off, too high in 8, and misses). About half of those references are our estimates from the dose that saturates a face, whereas the calculation is for its best site. The 12 chances that H₂ or CH₄ reacts at a collision with a metal were 1.6 decades off, too high in 12, which passes (rev-vdW-DF2 was 1.0 decades off, too high in 10, and passes). The 43 full layers' densities were 27% off, which misses. On metals the outcome was right for 42 of 43 molecules that react on heating, and 18 of 27 that leave whole, which misses. Another 5 of its slowest cases hadn't ended. No rate was checked for a precursor of Mo, Ru or Hf, on a native oxide, or for any precursor on a layer.", "definitions": "Energies are electronic ones, in eV, with no zero-point term. A binding energy, a top and a reaction energy count from the surface and the molecule apart, and are negative where they lie lower. A reaction's top is its highest saddle, or what stands in for one, and its products may lie higher still. Its barrier is that top above the whole molecule's bound state, as it's given. No barrier was searched between that state and the gas or a path's start, so the desorption barrier is taken as the binding's size. A reaction's values are those of the site where its path was followed, and its product may lie lower at another. A table of the fastest reaction's rates takes each method's own fastest at each temperature. A star marks what is bound to the surface, and ·H a molecule or ligand that has taken up a hydrogen.", "rates": {"about": "Rates are by transition-state theory, from each named method's energies on r²SCAN+rVV10's structures, with a value for each temperature. The spread is the range of the methods' logarithms. rev-vdW-DF2 and optB88-vdW are close kin, so their agreement shows little. Gases are ideal, with their translation, rigid rotation, symmetry number and spin. Calculated vibrations are r²SCAN+rVV10's harmonic ones, of the whole molecule and of the surface's light atoms that it engages. A small imaginary one counts as real, and any under 50 cm⁻¹ is raised to that. Estimated vibrations come from a rule of ours, which turns a gas's rigid motions into soft vibrations and is fitted to calculated ones, so their prefactors are only typical ones. On 919 calculated states, most of them outside that fit, it misses the free energy's thermal part by 12% on average (about 13-fold in a rate at 280 °C), and by far more with bulky ligands, so it's shifted to match a like calculated state where there is one. Every site is taken to cover 0.2 nm², to match the calculated one, to ignore its neighbours and to trap each molecule that strikes it while it's empty. Desorption follows from that by detailed balance. “At once” marks a constant over kT/h, about 10¹³ s⁻¹, where this theory fails and no spread is given. A reaction's rate is how fast an unreacted site is converted for good, if that were its only reaction. A product can fall back until its by-product leaves, or until a further step uses it up, which is assumed to take a second. Only the time that a site spends unreacted is counted, so a rate can exceed that step's. The rate includes the wait for a molecule, so it can't exceed the collisions, and methods that all reach that limit may still differ on the barrier. Tunnelling, other conformers and a weakly bound molecule's free gliding are left out, so the spread isn't the whole error. These are single steps on an ideal face, and not rates of growth.", "celsius": [150, 250, 350], "pressures_Pa": {"precursor": 10}}, "surfaces": {"W(110)": {"is": "bare W(110)", "work_function_eV": {"r²SCAN+rVV10": 4.99}}, "HfO₂": {"is": "amorphous HfO₂ with 6.7 OH per nm²", "note": "This is one patch of 1.2 nm² of one glass, whose sites differ from each other and from other patches'.", "slab's_band_edges_from_the_vacuum_eV": {"r²SCAN+rVV10": {"highest_filled": -5.69, "lowest_empty": -1.4}, "HSE06-D3(BJ)": {"highest_filled": -6.39, "lowest_empty": -1.07}}}}, "precursor_on_the_clean_surfaces": {"W(110)": {"cell": "1.13 nm², 64 atoms before the gas, 3×3 k-points and 510 eV", "doubts": ["Some of these results are doubtful; see the notes after them."], "whole_molecule": {"held_by": "4 bonds between its Zr and the face's W and 6 bonds between its Cl and the face's W", "shortest_distances_Å": {"its Zr to the face's W": 2.74, "its Cl to the face's W": 2.55}, "its_most_stretched_bond": "Zr–Cl, by 26%", "bader_charge_of_the_bound_molecule_e": -1.02, "binding_energy_eV": {"r²SCAN+rVV10": -3.44, "rev-vdW-DF2": -3.03, "optB88-vdW": -2.9, "spread": "0.54 eV (16%)"}, "vibrations": "calculated", "desorption": {"log10_prefactor_per_second_at_250_C": 17.7, "log10_rate_constant_per_second": {"r²SCAN+rVV10": [-22.1, -14.5, -9.3], "rev-vdW-DF2": [-17.2, -10.5, -6.0], "optB88-vdW": [-15.6, -9.2, -4.9], "spread": [6.5, 5.3, 4.4]}}}, "fastest_reaction_by_r²SCAN+rVV10_at_250_C": {"equation": "ZrCl₄ → ZrCl₃* + Cl*", "doubts": ["Some of these results are doubtful; see the notes after them."], "sort": "scission of its Zr–Cl bond", "bader_charge_of_the_gas's_atoms_at_its_end_e": -1.1, "reaction_energy_eV": {"r²SCAN+rVV10": -3.42, "rev-vdW-DF2": -2.99, "optB88-vdW": -2.83, "spread": "0.59 eV (17%)"}, "vibrations": "calculated", "notes_on_the_results": {"doubts": ["No barrier was found on the path to its product. By r²SCAN+rVV10 at 250 °C its product mostly falls back, so its rate rests on the assumed further step, and would be higher if that is quicker, as when its parts move apart on the metal or one of them desorbs."]}}, "log10_rate_of_the_fastest_reaction_per_site_per_second": {"r²SCAN+rVV10": [-0.3, -0.2, -0.2], "rev-vdW-DF2": [-0.5, -0.4, -0.4], "optB88-vdW": [-0.8, -0.7, -0.6], "spread": [0.5, 0.5, 0.4]}, "notes_on_the_results": {"doubts": ["The bound molecule has a bond far longer than in the gas (Zr–Cl, by 26%), so it's only loosely called whole."]}}, "HfO₂": {"cell": "1.19 nm², 105 atoms before the gas, 1×1 k-points and 540 eV", "doubts": ["Some of these results are doubtful; see the notes after them."], "whole_molecule": {"held_by": "2 bonds between its Zr and the face's O, 2 bonds between its Cl and the face's Hf and 3 hydrogen bonds between its Cl and the face's H", "shortest_distances_Å": {"its Zr to the face's O": 1.94, "its Cl to the face's Hf": 2.62, "its Cl to the face's H": 2.07}, "its_most_stretched_bond": "Zr–Cl, by 14%", "bader_charge_of_the_bound_molecule_e": -0.19, "binding_energy_eV": {"r²SCAN+rVV10": -2.75, "rev-vdW-DF2": -2.25, "optB88-vdW": -2.45, "HSE06-D3(BJ)": -2.93, "ωB97M-V": -2.85, "spread": "0.68 eV (25%)"}, "vibrations": "calculated", "desorption": {"log10_prefactor_per_second_at_250_C": 18.9, "log10_rate_constant_per_second": {"r²SCAN+rVV10": [-12.4, -6.4, -2.3], "rev-vdW-DF2": [-6.5, -1.6, 1.7], "optB88-vdW": [-8.8, -3.5, 0.1], "HSE06-D3(BJ)": [-14.5, -8.1, -3.8], "ωB97M-V": [-13.6, -7.4, -3.2], "spread": [8.0, 6.5, 5.5]}}}, "fastest_reaction_by_r²SCAN+rVV10_at_250_C": {"equation": "O–H* + ZrCl₄ → O–ZrCl₃* + HCl", "sort": "exchange of its Cl with the face's O–H", "lengths_at_its_top_Å": {"O–H, parting": 1.11, "H–Cl, forming": 1.65, "Zr–O, forming": 2.11}, "barrier_eV": {"r²SCAN+rVV10": 1.08, "rev-vdW-DF2": 0.93, "optB88-vdW": 0.97, "HSE06-D3(BJ)": 1.06, "ωB97M-V": 1.19, "spread": "0.26 eV (24%)"}, "top_eV": {"r²SCAN+rVV10": -1.67, "rev-vdW-DF2": -1.32, "optB88-vdW": -1.48, "HSE06-D3(BJ)": -1.86, "ωB97M-V": -1.66, "spread": "0.54 eV (32%)"}, "reaction_energy_with_the_by_product_in_the_gas_eV": {"r²SCAN+rVV10": -1.5, "rev-vdW-DF2": -1.22, "optB88-vdW": -1.37, "HSE06-D3(BJ)": -1.69, "ωB97M-V": -1.67, "spread": "0.47 eV (31%)"}, "desorption_barrier_of_the_by_product_eV": {"r²SCAN+rVV10": 0.32, "rev-vdW-DF2": 0.28, "optB88-vdW": 0.32, "HSE06-D3(BJ)": 0.33, "ωB97M-V": 0.25, "spread": "0.08 eV (25%)"}, "vibrations": "calculated and estimated", "log10_prefactor_per_second_at_250_C": 12.9, "notes_on_the_results": {"doubts": ["A neighbouring proton served, and at the path's end its group hasn't got the reacting group's own in return."]}}, "log10_rate_of_the_fastest_reaction_per_site_per_second": {"r²SCAN+rVV10": [1.6, 3.6, 4.1], "rev-vdW-DF2": [3.2, 4.1, 4.1], "optB88-vdW": [2.8, 4.1, 4.1], "HSE06-D3(BJ)": [1.7, 3.7, 4.1], "ωB97M-V": [0.2, 2.6, 3.9], "spread": [3.0, 1.5, 0.2]}, "other_reactions": [{"equation": "ZrCl₄ → ZrCl₃* + Cl*", "r²SCAN+rVV10": {"top_eV": -1.81, "reaction_energy_eV": -2.29}, "notes_on_the_results": {"doubts": ["At 250 °C its product mostly falls back."]}}], "notes_on_the_results": {"doubts": ["One of the face's protons moved to, or well towards, another atom under the bound molecule. The binding includes that, and no barrier to it was searched for."]}}}, "comparison": {"about": "These are calculated steps on ideal slabs, and no forecast of whether or where a film grows, even where the methods agree. A rule that we built on such steps called 22 of 50 published cases of selective deposition rightly (44%), where always saying “no selectivity” gets 25. What follows comes from the same states as the rates above. The precursor's uptake is how often an empty site gains it for at least a second. Where the bound molecule stays that long, every collision is assumed to count, less any that a calculated saddle before that state turns back. Otherwise it's the collisions times the chance of its likeliest reaction that leaves its central atom there. It has a range where a product can fall back or carry that atom off, or where the whole molecule, if it ignored its neighbours, would fill most sites but leaves within a second, as the further step that uses that state up takes a second or no time. Where r²SCAN+rVV10 has a by-product leave within that second, its calculated exit is the further step, and gives no range.", "log10_of_the_precursor's_uptake_on_W(110)_over_that_on_HfO₂": {"r²SCAN+rVV10": [0.0, 0.0, 0.0], "rev-vdW-DF2": [0.0, 0.0, 0.0], "optB88-vdW": [0.0, 0.0, 0.0], "spread": [0.0, 0.0, 0.0]}, "at_250_C": "By r²SCAN+rVV10, on W(110) the precursor binds by 3.4 eV and stays, and is assumed to be taken up at every collision, which is an upper limit, as any barrier on its way in is left out. On W(110) its bound state already has a bond far longer than in the gas, and so is partly reacted. On HfO₂ the precursor binds by 2.7 eV and stays, and is assumed to be taken up at every collision, which is an upper limit, as any barrier on its way in is left out. Its calculated uptake is within tenfold on the two by all 3 methods. It's over 1 s⁻¹ on both by all 3 methods."}, "run_times": {"about": "Measured hours of all the calculations that this pair draws on, most of which other records share. A card is a GPU.", "programs": ["dft", "dft", "PET-MAD-S 1.6.0", "simple-dftd3 1.7"], "r²SCAN+rVV10": {"core_hours": 128.17}, "rev-vdW-DF2": {"core_hours": 8.5}, "optB88-vdW": {"core_hours": 13.86}, "HSE06-D3(BJ)": {"core_hours": 33.81, "card_hours": 0.01}, "ωB97M-V": {"core_hours": 112.3, "card_hours": 0.01}, "searches, and other runs": {"core_hours": 50.73, "card_hours": 0.07}}}